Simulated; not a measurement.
{"formula": "LiIn2TiCl6", "space_group": "P-1", "property": "band gap", "method": {"name": "HSE06, without phonons or spin–orbit coupling", "program": "dft", "known_error": "In our tests on 44 magnetic insulators of 3d metals, HSE06 missed the measured gap, mostly an edge of absorption, by 0.7 eV on average, and was usually too wide."}, "notes": ["Whether the gap is direct is judged in the zone of the magnetic cell, which is twice as large as the crystal's primitive cell and folds its bands.", "HSE06 can hold up moments and open a false gap in a compound that is really a metal, as many with one d electron or a mixed valence are.", "HSE06 with spin–orbit coupling isn't set up here for magnets.", "Spin–orbit coupling, which is left out, may change this gap.", "The remaining notes are on the crystal's structure and ground state.", "r²SCAN+U can choose the wrong magnetic order, or give one to a crystal that really has none.", "A U can give moments to a compound with one d electron that really has none, as it does the metal SrVO₃, and VO₂, whose ions really pair.", "With a U, an order of the d orbitals can distort a crystal far more than it really does."], "structure": {"cell": {"a": 6.924, "b": 6.939, "c": 7.055, "alpha": 118.89, "beta": 119.22, "gamma": 90.62}, "sites": [["Li", "1a", 0, 0, 0], ["In", "2i", 0.2528, 0.7641, 0.5168], ["Ti", "1e", 0.5, 0.5, 0], ["Cl", "2i", 0.2274, 0.3055, 0.0176], ["Cl", "2i", 0.245, 0.2474, 0.5177], ["Cl", "2i", 0.2946, 0.7873, 0.9995]], "relaxed_in": "r²SCAN+U (U = 1.4 eV on Ti)", "starting_structure": "a calculated one from the Alexandria database"}, "values": {"band_gap_eV": 2.5, "gap_type": "indirect", "least_direct_gap_eV": 2.69, "band_gap_with_spin_orbit_eV": null, "sizes_of_the_largest_moments_within_atomic_spheres_μB": {"Ti": 0.82}}, "ground_state": {"method": "r²SCAN+U", "program": "dft", "energy_above_hull_meV_per_atom": 2, "band_gap_eV": 1.6, "magnetic_order": "antiferromagnetic"}, "notes_on_the_results": {"notes": ["The remaining notes are on the crystal's structure and ground state.", "The crystal's relaxation began in space group R-3 with 10 atoms in the primitive cell, and didn't keep that symmetry."]}, "run_times": {"this_property": ["HSE06 single point with band energies (20 atoms, 18 k-points, bands at 7 k-points, spin-polarised): 60 s on 16 vCPUs (Intel Xeon)."]}}